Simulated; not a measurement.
{"series": "A film of a wurtzite-type crystal (0001), 8 cation planes thick, at the polar bulk's lattice, between Zr-ended ZrB₂(0001) electrodes", "what_changes": "the film", "about": "These values are gathered from the members' own records, and the series may have further members that aren't given here. A pair of members is compared in the methods that have both. The methods disagree on it if two put it in opposite orders, each by more than any stated margin, and it's otherwise too close to tell if one is within that margin. Signs are counted likewise. A percentage is null where the mean size is within the margin. Agreement between methods doesn't show that they're right.", "quantities": [{"quantity": "the electron barrier with the polarisation pointing away from the electrode, where HSE06 was also run in the whole stack, in eV", "methods_and_checks": ["Each is a shorted, periodic stack at 0 K, relaxed in r²SCAN+rVV10 in VASP from one domain, with interfaces that the learned potential PET-MAD proposed. The other methods are single points on that structure. The electrodes are strained onto the film, by amounts and in cells that can differ between members. An alloy is one ordered arrangement. A stack with an electrode of pure Fe, Co or Ni has collinear spin, and any other has no spin, even if it's magnetic. A barrier is the distance from the Fermi level to the film's band edge, extrapolated to its outermost cations along the straight line of the electrostatic potential at its middle's atoms, whose slope is the field. In a polar (001) fluorite that line is fitted with a tail from each face, which falls to 31% a plane, so its field is the one that the middle would have without the faces' distortions. The values with HSE06's edges are r²SCAN+rVV10's, moved by HSE06's shift of the edge in the film's bulk, so for one bulk their changes are r²SCAN+rVV10's own. These ideal interfaces miss our marks against measured ones, which are rough, oxidised and full of defects. Our 52 barriers with HSE06's edges are a mean of 0.6 eV (28%) off, counting three that we couldn't calculate as wholly wrong, and their changes between electrodes 0.47 eV (94%), with 71% of signs right. In GaN the Fermi level always came out too near the valence band, by up to 1.2 eV. In our own tests, HSE06 in the whole stack differed from its edges alone by a mean of 0.15 eV, and by up to 0.7 (25%). An electrode twice as thick moved two stacks' barriers by up to 0.07 eV (3%), and Quantum ESPRESSO matched VASP's PBEsol barriers to a mean of 0.01 eV (under 1%). Faces of nearly the same energy can have very different barriers, and the search can miss a lower one. Between HfO₂, Hf₀.₅Zr₀.₅O₂ and ZrO₂ on one electrode, beyond the usual shift between those films, 30% of the barriers differed by over 0.25 eV (14% of their mean), and the worst by 2.5 eV, which can reverse the change on switching. So such a difference may come from the face that was found, and not from the film or electrode."], "members": [{"member": "AlN", "note": "Its cell has 8 Å², with an electrode strained by up to 2%.", "HSE06's edges on r²SCAN+rVV10's line-up": 0.79, "HSE06 in the whole stack": 0.8}, {"member": "Al₀.₆₇Sc₀.₃₃N", "note": "Its cell has 28 Å², with an electrode strained by up to 3%. ", "HSE06's edges on r²SCAN+rVV10's line-up": -0.04, "HSE06 in the whole stack": -0.33}], "agreement": {"margin": 0.05, "HSE06 in the whole stack against HSE06's edges on r²SCAN+rVV10's line-up": {"on_each_member's_sign": {"agree": 1, "disagree": 0, "too_close_to_tell": 1}, "on_each_pair's_order": {"agree": 1, "disagree": 0}, "mean_difference": -0.14, "mean_absolute_difference_as_percent_of_the_mean_size": 36.1, "mean_absolute_difference_in_changes_between_members_as_percent_of_their_mean_size": 36.1}}}, {"quantity": "the electron barrier with the polarisation pointing towards the electrode, where HSE06 was also run in the whole stack, in eV", "methods_and_checks": ["Each is a shorted, periodic stack at 0 K, relaxed in r²SCAN+rVV10 in VASP from one domain, with interfaces that the learned potential PET-MAD proposed. The other methods are single points on that structure. The electrodes are strained onto the film, by amounts and in cells that can differ between members. An alloy is one ordered arrangement. A stack with an electrode of pure Fe, Co or Ni has collinear spin, and any other has no spin, even if it's magnetic. A barrier is the distance from the Fermi level to the film's band edge, extrapolated to its outermost cations along the straight line of the electrostatic potential at its middle's atoms, whose slope is the field. In a polar (001) fluorite that line is fitted with a tail from each face, which falls to 31% a plane, so its field is the one that the middle would have without the faces' distortions. The values with HSE06's edges are r²SCAN+rVV10's, moved by HSE06's shift of the edge in the film's bulk, so for one bulk their changes are r²SCAN+rVV10's own. These ideal interfaces miss our marks against measured ones, which are rough, oxidised and full of defects. Our 52 barriers with HSE06's edges are a mean of 0.6 eV (28%) off, counting three that we couldn't calculate as wholly wrong, and their changes between electrodes 0.47 eV (94%), with 71% of signs right. In GaN the Fermi level always came out too near the valence band, by up to 1.2 eV. In our own tests, HSE06 in the whole stack differed from its edges alone by a mean of 0.15 eV, and by up to 0.7 (25%). An electrode twice as thick moved two stacks' barriers by up to 0.07 eV (3%), and Quantum ESPRESSO matched VASP's PBEsol barriers to a mean of 0.01 eV (under 1%). Faces of nearly the same energy can have very different barriers, and the search can miss a lower one. Between HfO₂, Hf₀.₅Zr₀.₅O₂ and ZrO₂ on one electrode, beyond the usual shift between those films, 30% of the barriers differed by over 0.25 eV (14% of their mean), and the worst by 2.5 eV, which can reverse the change on switching. So such a difference may come from the face that was found, and not from the film or electrode."], "members": [{"member": "AlN", "note": "Its cell has 8 Å², with an electrode strained by up to 2%.", "HSE06's edges on r²SCAN+rVV10's line-up": 2.93, "HSE06 in the whole stack": 3.07}, {"member": "Al₀.₆₇Sc₀.₃₃N", "note": "Its cell has 28 Å², with an electrode strained by up to 3%. ", "HSE06's edges on r²SCAN+rVV10's line-up": 1.5, "HSE06 in the whole stack": 1.48}], "agreement": {"margin": 0.05, "HSE06 in the whole stack against HSE06's edges on r²SCAN+rVV10's line-up": {"on_each_member's_sign": {"agree": 2, "disagree": 0}, "on_each_pair's_order": {"agree": 1, "disagree": 0}, "mean_difference": 0.06, "mean_absolute_difference_as_percent_of_the_mean_size": 3.6, "mean_absolute_difference_in_changes_between_members_as_percent_of_their_mean_size": 11.2}}}, {"quantity": "the electron barrier at the top electrode, with the polarisation pointing towards it, with HSE06's band edges, in eV", "methods_and_checks": ["Each is a shorted, periodic stack at 0 K, relaxed in r²SCAN+rVV10 in VASP from one domain, with interfaces that the learned potential PET-MAD proposed. The other methods are single points on that structure. The electrodes are strained onto the film, by amounts and in cells that can differ between members. An alloy is one ordered arrangement. A stack with an electrode of pure Fe, Co or Ni has collinear spin, and any other has no spin, even if it's magnetic. A barrier is the distance from the Fermi level to the film's band edge, extrapolated to its outermost cations along the straight line of the electrostatic potential at its middle's atoms, whose slope is the field. In a polar (001) fluorite that line is fitted with a tail from each face, which falls to 31% a plane, so its field is the one that the middle would have without the faces' distortions. The values with HSE06's edges are r²SCAN+rVV10's, moved by HSE06's shift of the edge in the film's bulk, so for one bulk their changes are r²SCAN+rVV10's own. These ideal interfaces miss our marks against measured ones, which are rough, oxidised and full of defects. Our 52 barriers with HSE06's edges are a mean of 0.6 eV (28%) off, counting three that we couldn't calculate as wholly wrong, and their changes between electrodes 0.47 eV (94%), with 71% of signs right. In GaN the Fermi level always came out too near the valence band, by up to 1.2 eV. In our own tests, HSE06 in the whole stack differed from its edges alone by a mean of 0.15 eV, and by up to 0.7 (25%). An electrode twice as thick moved two stacks' barriers by up to 0.07 eV (3%), and Quantum ESPRESSO matched VASP's PBEsol barriers to a mean of 0.01 eV (under 1%). Faces of nearly the same energy can have very different barriers, and the search can miss a lower one. Between HfO₂, Hf₀.₅Zr₀.₅O₂ and ZrO₂ on one electrode, beyond the usual shift between those films, 30% of the barriers differed by over 0.25 eV (14% of their mean), and the worst by 2.5 eV, which can reverse the change on switching. So such a difference may come from the face that was found, and not from the film or electrode."]}, {"quantity": "the electron barrier at the top electrode, with the polarisation pointing towards it, in eV", "methods_and_checks": ["Each is a shorted, periodic stack at 0 K, relaxed in r²SCAN+rVV10 in VASP from one domain, with interfaces that the learned potential PET-MAD proposed. The other methods are single points on that structure. The electrodes are strained onto the film, by amounts and in cells that can differ between members. An alloy is one ordered arrangement. A stack with an electrode of pure Fe, Co or Ni has collinear spin, and any other has no spin, even if it's magnetic. A barrier is the distance from the Fermi level to the film's band edge, extrapolated to its outermost cations along the straight line of the electrostatic potential at its middle's atoms, whose slope is the field. In a polar (001) fluorite that line is fitted with a tail from each face, which falls to 31% a plane, so its field is the one that the middle would have without the faces' distortions. These ideal interfaces miss our marks against measured ones, which are rough, oxidised and full of defects. Our 52 barriers with HSE06's edges are a mean of 0.6 eV (28%) off, counting three that we couldn't calculate as wholly wrong, and their changes between electrodes 0.47 eV (94%), with 71% of signs right. In GaN the Fermi level always came out too near the valence band, by up to 1.2 eV. In our own tests, HSE06 in the whole stack differed from its edges alone by a mean of 0.15 eV, and by up to 0.7 (25%). An electrode twice as thick moved two stacks' barriers by up to 0.07 eV (3%), and Quantum ESPRESSO matched VASP's PBEsol barriers to a mean of 0.01 eV (under 1%). Faces of nearly the same energy can have very different barriers, and the search can miss a lower one. Between HfO₂, Hf₀.₅Zr₀.₅O₂ and ZrO₂ on one electrode, beyond the usual shift between those films, 30% of the barriers differed by over 0.25 eV (14% of their mean), and the worst by 2.5 eV, which can reverse the change on switching. So such a difference may come from the face that was found, and not from the film or electrode."]}, {"quantity": "the electron barrier at the top electrode, with the polarisation pointing away from it, with HSE06's band edges, in eV", "methods_and_checks": ["Each is a shorted, periodic stack at 0 K, relaxed in r²SCAN+rVV10 in VASP from one domain, with interfaces that the learned potential PET-MAD proposed. The other methods are single points on that structure. The electrodes are strained onto the film, by amounts and in cells that can differ between members. An alloy is one ordered arrangement. A stack with an electrode of pure Fe, Co or Ni has collinear spin, and any other has no spin, even if it's magnetic. A barrier is the distance from the Fermi level to the film's band edge, extrapolated to its outermost cations along the straight line of the electrostatic potential at its middle's atoms, whose slope is the field. In a polar (001) fluorite that line is fitted with a tail from each face, which falls to 31% a plane, so its field is the one that the middle would have without the faces' distortions. The values with HSE06's edges are r²SCAN+rVV10's, moved by HSE06's shift of the edge in the film's bulk, so for one bulk their changes are r²SCAN+rVV10's own. These ideal interfaces miss our marks against measured ones, which are rough, oxidised and full of defects. Our 52 barriers with HSE06's edges are a mean of 0.6 eV (28%) off, counting three that we couldn't calculate as wholly wrong, and their changes between electrodes 0.47 eV (94%), with 71% of signs right. In GaN the Fermi level always came out too near the valence band, by up to 1.2 eV. In our own tests, HSE06 in the whole stack differed from its edges alone by a mean of 0.15 eV, and by up to 0.7 (25%). An electrode twice as thick moved two stacks' barriers by up to 0.07 eV (3%), and Quantum ESPRESSO matched VASP's PBEsol barriers to a mean of 0.01 eV (under 1%). Faces of nearly the same energy can have very different barriers, and the search can miss a lower one. Between HfO₂, Hf₀.₅Zr₀.₅O₂ and ZrO₂ on one electrode, beyond the usual shift between those films, 30% of the barriers differed by over 0.25 eV (14% of their mean), and the worst by 2.5 eV, which can reverse the change on switching. So such a difference may come from the face that was found, and not from the film or electrode."], "members": [{"member": "AlN", "note": "Its cell has 8 Å², with an electrode strained by up to 2%.", "HSE06's edges on r²SCAN+rVV10's line-up": 0.79}, {"member": "Al₀.₆₇Sc₀.₃₃N", "note": "Its cell has 28 Å², with an electrode strained by up to 3%. ", "HSE06's edges on r²SCAN+rVV10's line-up": -0.04}, {"member": "Al₀.₇₅Sc₀.₂₅N", "note": "Its cell has 36 Å², with an electrode strained by up to 2%. ", "HSE06's edges on r²SCAN+rVV10's line-up": 0.33}, {"member": "Al₀.₇₅Y₀.₂₅N", "note": "Its cell has 37 Å², with an electrode strained by up to 6%. ", "HSE06's edges on r²SCAN+rVV10's line-up": -0.64}, {"member": "GaN", "note": "Its cell has 9 Å², with an electrode strained by up to 1%. The film is reconstructed at the face that the polarisation points towards, which can move a barrier by several tenths of an eV. It has doubts on the k-mesh. ", "HSE06's edges on r²SCAN+rVV10's line-up": -0.68}, {"member": "Ga₀.₆₇Sc₀.₃₃N", "note": "Its cell has 28 Å², with an electrode strained by up to 4%. The film is reconstructed at the face that the polarisation points towards, which can move a barrier by several tenths of an eV. It has doubts on the k-mesh. ", "HSE06's edges on r²SCAN+rVV10's line-up": 0.04}, {"member": "Zn₀.₆₇Mg₀.₃₃O", "note": "Its cell has 27 Å², with an electrode strained by up to 2%. It has doubts on the k-mesh. ", "HSE06's edges on r²SCAN+rVV10's line-up": -0.45}]}, {"quantity": "the electron barrier at the top electrode, with the polarisation pointing away from it, in eV", "methods_and_checks": ["Each is a shorted, periodic stack at 0 K, relaxed in r²SCAN+rVV10 in VASP from one domain, with interfaces that the learned potential PET-MAD proposed. The other methods are single points on that structure. The electrodes are strained onto the film, by amounts and in cells that can differ between members. An alloy is one ordered arrangement. A stack with an electrode of pure Fe, Co or Ni has collinear spin, and any other has no spin, even if it's magnetic. A barrier is the distance from the Fermi level to the film's band edge, extrapolated to its outermost cations along the straight line of the electrostatic potential at its middle's atoms, whose slope is the field. In a polar (001) fluorite that line is fitted with a tail from each face, which falls to 31% a plane, so its field is the one that the middle would have without the faces' distortions. These ideal interfaces miss our marks against measured ones, which are rough, oxidised and full of defects. Our 52 barriers with HSE06's edges are a mean of 0.6 eV (28%) off, counting three that we couldn't calculate as wholly wrong, and their changes between electrodes 0.47 eV (94%), with 71% of signs right. In GaN the Fermi level always came out too near the valence band, by up to 1.2 eV. In our own tests, HSE06 in the whole stack differed from its edges alone by a mean of 0.15 eV, and by up to 0.7 (25%). An electrode twice as thick moved two stacks' barriers by up to 0.07 eV (3%), and Quantum ESPRESSO matched VASP's PBEsol barriers to a mean of 0.01 eV (under 1%). Faces of nearly the same energy can have very different barriers, and the search can miss a lower one. Between HfO₂, Hf₀.₅Zr₀.₅O₂ and ZrO₂ on one electrode, beyond the usual shift between those films, 30% of the barriers differed by over 0.25 eV (14% of their mean), and the worst by 2.5 eV, which can reverse the change on switching. So such a difference may come from the face that was found, and not from the film or electrode."], "members": [{"member": "AlN", "note": "Its cell has 8 Å², with an electrode strained by up to 2%.", "r²SCAN+rVV10": 0.69, "PBEsol": 0.35, "LDA": 0.44, "RPBE": 0.42, "TASK": 1.35}, {"member": "Al₀.₆₇Sc₀.₃₃N", "note": "Its cell has 28 Å², with an electrode strained by up to 3%. ", "r²SCAN+rVV10": -0.38, "PBEsol": -0.37, "LDA": -0.37, "RPBE": -0.35, "TASK": -0.35}, {"member": "Al₀.₇₅Sc₀.₂₅N", "note": "Its cell has 36 Å², with an electrode strained by up to 2%. ", "r²SCAN+rVV10": 0.0, "PBEsol": -0.09, "LDA": -0.12, "RPBE": -0.02, "TASK": 0.14}, {"member": "Al₀.₇₅Y₀.₂₅N", "note": "Its cell has 37 Å², with an electrode strained by up to 6%. ", "r²SCAN+rVV10": -0.73, "PBEsol": -0.74, "LDA": -0.71, "RPBE": -0.72, "TASK": -0.32}, {"member": "GaN", "note": "Its cell has 9 Å², with an electrode strained by up to 1%. The film is reconstructed at the face that the polarisation points towards, which can move a barrier by several tenths of an eV. It has doubts on the k-mesh. ", "r²SCAN+rVV10": -1.05, "PBEsol": -1.01, "LDA": -0.99, "RPBE": -1.0}, {"member": "Ga₀.₆₇Sc₀.₃₃N", "note": "Its cell has 28 Å², with an electrode strained by up to 4%. The film is reconstructed at the face that the polarisation points towards, which can move a barrier by several tenths of an eV. It has doubts on the k-mesh. ", "r²SCAN+rVV10": -0.29, "PBEsol": -0.32, "LDA": -0.27, "RPBE": -0.26}, {"member": "Zn₀.₆₇Mg₀.₃₃O", "note": "Its cell has 27 Å², with an electrode strained by up to 2%. It has doubts on the k-mesh. ", "r²SCAN+rVV10": -0.84, "PBEsol": -0.81, "LDA": -0.81, "RPBE": -0.81}], "agreement": {"margin": 0.05, "all methods": {"on_each_member's_sign": {"agree": 6, "disagree": 1}, "on_each_pair's_order": {"agree": 19, "disagree": 0, "too_close_to_tell": 2}}, "PBEsol against r²SCAN+rVV10": {"on_each_member's_sign": {"agree": 6, "disagree": 0, "too_close_to_tell": 1}, "on_each_pair's_order": {"agree": 20, "disagree": 0, "too_close_to_tell": 1}, "mean_difference": -0.0557, "mean_absolute_difference_as_percent_of_the_mean_size": 13.8, "mean_absolute_difference_in_changes_between_members_as_percent_of_their_mean_size": 19.3}, "LDA against r²SCAN+rVV10": {"on_each_member's_sign": {"agree": 6, "disagree": 0, "too_close_to_tell": 1}, "on_each_pair's_order": {"agree": 21, "disagree": 0}, "mean_difference": -0.0329, "mean_absolute_difference_as_percent_of_the_mean_size": 12.8, "mean_absolute_difference_in_changes_between_members_as_percent_of_their_mean_size": 16.9}, "RPBE against r²SCAN+rVV10": {"on_each_member's_sign": {"agree": 6, "disagree": 0, "too_close_to_tell": 1}, "on_each_pair's_order": {"agree": 21, "disagree": 0}, "mean_difference": -0.02, "mean_absolute_difference_as_percent_of_the_mean_size": 11.1, "mean_absolute_difference_in_changes_between_members_as_percent_of_their_mean_size": 14.7}, "TASK against r²SCAN+rVV10": {"on_each_member's_sign": {"agree": 3, "disagree": 0, "too_close_to_tell": 1}, "on_each_pair's_order": {"agree": 5, "disagree": 0, "too_close_to_tell": 1}, "mean_difference": 0.31, "mean_absolute_difference_as_percent_of_the_mean_size": 68.9, "mean_absolute_difference_in_changes_between_members_as_percent_of_their_mean_size": 46.6}}}, {"quantity": "the upward polarisation in the film's middle, as a share of the bulk's at the same strain, after relaxing from the upward state", "methods_and_checks": ["Each is a shorted, periodic stack at 0 K, relaxed in r²SCAN+rVV10 in VASP from one domain, with interfaces that the learned potential PET-MAD proposed. The other methods are single points on that structure. The electrodes are strained onto the film, by amounts and in cells that can differ between members. An alloy is one ordered arrangement. A stack with an electrode of pure Fe, Co or Ni has collinear spin, and any other has no spin, even if it's magnetic. The barriers' changes on switching also miss our mark. Eight are a mean of 0.7 eV (130%) from measured ones, which is worse than guessing no change. SrRuO₃'s screening length on BaTiO₃ is 2.1 and 3.4 times two measured ones. An electrode twice as thick moved two stacks' changes by 0.05 eV (14 and 10%). Faces of nearly the same energy can have very different barriers, and the search can miss a lower one. Between HfO₂, Hf₀.₅Zr₀.₅O₂ and ZrO₂ on one electrode, beyond the usual shift between those films, 30% of the barriers differed by over 0.25 eV (14% of their mean), and the worst by 2.5 eV, which can reverse the change on switching. So such a difference may come from the face that was found, and not from the film or electrode."], "members": [{"member": "AlN", "note": "Its cell has 8 Å², with an electrode strained by up to 2%.", "r²SCAN+rVV10": 1.04}, {"member": "Al₀.₆₇Sc₀.₃₃N", "note": "Its cell has 28 Å², with an electrode strained by up to 3%. ", "r²SCAN+rVV10": 1.08}, {"member": "Al₀.₇₅Sc₀.₂₅N", "note": "Its cell has 36 Å², with an electrode strained by up to 2%. ", "r²SCAN+rVV10": 1.06}, {"member": "Al₀.₇₅Y₀.₂₅N", "note": "Its cell has 37 Å², with an electrode strained by up to 6%. ", "r²SCAN+rVV10": 1.07}, {"member": "GaN", "note": "Its cell has 9 Å², with an electrode strained by up to 1%. The film is reconstructed at the face that the polarisation points towards, which can move a barrier by several tenths of an eV. It has doubts on the k-mesh. ", "r²SCAN+rVV10": 1.03}, {"member": "Ga₀.₆₇Sc₀.₃₃N", "note": "Its cell has 28 Å², with an electrode strained by up to 4%. The film is reconstructed at the face that the polarisation points towards, which can move a barrier by several tenths of an eV. It has doubts on the k-mesh. ", "r²SCAN+rVV10": 1.06}, {"member": "Zn₀.₆₇Mg₀.₃₃O", "note": "Its cell has 27 Å², with an electrode strained by up to 2%. It has doubts on the k-mesh. ", "r²SCAN+rVV10": 1.02}]}, {"quantity": "the top electrode's electron barrier with the polarisation pointing away from it, less that with it pointing towards it, in eV", "methods_and_checks": ["Each is a shorted, periodic stack at 0 K, relaxed in r²SCAN+rVV10 in VASP from one domain, with interfaces that the learned potential PET-MAD proposed. The other methods are single points on that structure. The electrodes are strained onto the film, by amounts and in cells that can differ between members. An alloy is one ordered arrangement. A stack with an electrode of pure Fe, Co or Ni has collinear spin, and any other has no spin, even if it's magnetic. A barrier is the distance from the Fermi level to the film's band edge, extrapolated to its outermost cations along the straight line of the electrostatic potential at its middle's atoms, whose slope is the field. In a polar (001) fluorite that line is fitted with a tail from each face, which falls to 31% a plane, so its field is the one that the middle would have without the faces' distortions. A cubic electrode on a perovskite starts from one registry in both polarities, and otherwise each polarity has its own lowest interfaces. A change in their bonding can outweigh the imperfect screening, and reverse the sign. The barriers' changes on switching also miss our mark. Eight are a mean of 0.7 eV (130%) from measured ones, which is worse than guessing no change. SrRuO₃'s screening length on BaTiO₃ is 2.1 and 3.4 times two measured ones. An electrode twice as thick moved two stacks' changes by 0.05 eV (14 and 10%). Faces of nearly the same energy can have very different barriers, and the search can miss a lower one. Between HfO₂, Hf₀.₅Zr₀.₅O₂ and ZrO₂ on one electrode, beyond the usual shift between those films, 30% of the barriers differed by over 0.25 eV (14% of their mean), and the worst by 2.5 eV, which can reverse the change on switching. So such a difference may come from the face that was found, and not from the film or electrode."]}, {"quantity": "the top electrode's effective screening length, in Å", "methods_and_checks": ["Each is a shorted, periodic stack at 0 K, relaxed in r²SCAN+rVV10 in VASP from one domain, with interfaces that the learned potential PET-MAD proposed. The other methods are single points on that structure. The electrodes are strained onto the film, by amounts and in cells that can differ between members. An alloy is one ordered arrangement. A stack with an electrode of pure Fe, Co or Ni has collinear spin, and any other has no spin, even if it's magnetic. A barrier is the distance from the Fermi level to the film's band edge, extrapolated to its outermost cations along the straight line of the electrostatic potential at its middle's atoms, whose slope is the field. In a polar (001) fluorite that line is fitted with a tail from each face, which falls to 31% a plane, so its field is the one that the middle would have without the faces' distortions. The effective screening length is ε₀ times the barrier's change on switching, over the displacement field's. A cubic electrode on a perovskite starts from one registry in both polarities, and otherwise each polarity has its own lowest interfaces. A change in their bonding can outweigh the imperfect screening, and reverse the sign. The barriers' changes on switching also miss our mark. Eight are a mean of 0.7 eV (130%) from measured ones, which is worse than guessing no change. SrRuO₃'s screening length on BaTiO₃ is 2.1 and 3.4 times two measured ones. An electrode twice as thick moved two stacks' changes by 0.05 eV (14 and 10%). Faces of nearly the same energy can have very different barriers, and the search can miss a lower one. Between HfO₂, Hf₀.₅Zr₀.₅O₂ and ZrO₂ on one electrode, beyond the usual shift between those films, 30% of the barriers differed by over 0.25 eV (14% of their mean), and the worst by 2.5 eV, which can reverse the change on switching. So such a difference may come from the face that was found, and not from the film or electrode."]}, {"quantity": "the field along the polarisation, in MV/cm", "methods_and_checks": ["Each is a shorted, periodic stack at 0 K, relaxed in r²SCAN+rVV10 in VASP from one domain, with interfaces that the learned potential PET-MAD proposed. The other methods are single points on that structure. The electrodes are strained onto the film, by amounts and in cells that can differ between members. An alloy is one ordered arrangement. A stack with an electrode of pure Fe, Co or Ni has collinear spin, and any other has no spin, even if it's magnetic. A barrier is the distance from the Fermi level to the film's band edge, extrapolated to its outermost cations along the straight line of the electrostatic potential at its middle's atoms, whose slope is the field. In a polar (001) fluorite that line is fitted with a tail from each face, which falls to 31% a plane, so its field is the one that the middle would have without the faces' distortions. A cubic electrode on a perovskite starts from one registry in both polarities, and otherwise each polarity has its own lowest interfaces. A change in their bonding can outweigh the imperfect screening, and reverse the sign. The barriers' changes on switching also miss our mark. Eight are a mean of 0.7 eV (130%) from measured ones, which is worse than guessing no change. SrRuO₃'s screening length on BaTiO₃ is 2.1 and 3.4 times two measured ones. An electrode twice as thick moved two stacks' changes by 0.05 eV (14 and 10%). Faces of nearly the same energy can have very different barriers, and the search can miss a lower one. Between HfO₂, Hf₀.₅Zr₀.₅O₂ and ZrO₂ on one electrode, beyond the usual shift between those films, 30% of the barriers differed by over 0.25 eV (14% of their mean), and the worst by 2.5 eV, which can reverse the change on switching. So such a difference may come from the face that was found, and not from the film or electrode."]}]}